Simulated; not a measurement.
{"formula": "K2NbBr4Cl2", "space_group": "C2/m", "property": "refractive index and optical absorption", "method": {"name": "r²SCAN+rVV10 by independent particles, moved to HSE06's gap, without excitons, local fields, phonons or spin–orbit coupling", "program": "dft", "known_error": "We have no test on magnets, and in our tests on 54 other crystals with direct gaps over 1.2 eV, it missed the refractive index measured below the gap by 3% on average."}, "notes": ["The onsets share the error of HSE06's gap. In our one test on a magnet of a 4d or 5d metal HSE06's gap was about 2 eV wider than the measured one, and in 44 magnetic insulators of 3d metals it missed by 0.7 eV on average.", "The remaining notes are on the crystal's structure and ground state.", "Without a U, the gap in r²SCAN+rVV10 of a compound with moments on an open d shell can be several times too narrow.", "r²SCAN+rVV10 can choose the wrong magnetic order, or give one to a crystal that really has none."], "caution": "Some of these results are doubtful; see the notes after them.", "structure": {"cell": {"a": 12.067, "b": 7.49, "c": 7.571, "beta": 129.49}, "sites": [["K", "4i", 0.2495, 0, 0.7725], ["Nb", "2a", 0, 0, 0], ["Br", "8j", 0.032, 0.2446, 0.2735], ["Cl", "4i", 0.2508, 0, 0.2016]], "relaxed_in": "r²SCAN+rVV10", "starting_structure": "a calculated one, made by putting other elements into a structure from the Materials Project or the Crystallography Open Database and relaxing it with the learned potential PET-OMat"}, "values": {"refractive_index_at_long_wavelengths": 1.93, "electronic_permittivity": 3.73, "refractive_index_at_589_nm": 2.0, "refractive_index_at_589_nm_by_polarisation": {"at 35° from b": 1.99, "at 24° from a": 2.0, "at 39° from c": 2.02}, "birefringence_at_long_wavelengths": 0.014, "birefringence_at_589_nm": 0.031, "abbe_number": null, "onset_of_direct_absorption_at_1_per_μm_eV": 1.88, "onset_above_band_gap_eV": 0.22, "onset_of_direct_absorption_at_10_per_μm_eV": 3.02, "direct_absorption_at_589_nm_per_μm": 0.1, "efficiency_of_an_ideal_solar_cell_0.5_μm_thick_by_direct_absorption_percent": 7.8}, "ground_state": {"method": "r²SCAN+rVV10", "program": "dft", "energy_above_hull_meV_per_atom": 0, "magnetic_order": "antiferromagnetic"}, "notes_on_the_results": {"notes": ["Every transition is moved up by 1.10 eV, which makes the least direct gap 1.65 eV, as in HSE06. That is also its band gap.", "The transition across r²SCAN+rVV10's least direct gap is forbidden or nearly so: its Kane energy 2|p|²/m is under 0.01 eV. The first transition at that point whose mean Kane energy is 1 eV or more lies 2.07 eV higher.", "Some polarisation reaches 1 per μm at 1.84 eV, and each has done so by 2.98 eV. But they don't all reach it at once until 3.67 eV.", "Up to 9 eV, the mean ε₂, smoothed by 0.1 eV, has peaks of 0.59 at 3.0 eV, 3.1 at 4.3 eV and 3.8 at 6.5 eV.", "Light of 589 nm lies above the direct gap, so the index there is the real part of a complex one, which we haven't tested and which can change fast with the wavelength. The mean index rises by 0.0502 from 656 to 486 nm, for an Abbe number of 20.0, which doesn't count, since the crystal absorbs at or near those wavelengths.", "Sunlight (AM1.5G) offers 23.9 mA/cm² above the band gap of 1.65 eV, of which a film 500 nm thick on a mirror, with no reflection at its front, absorbs 6.4. With only the radiative loss of a perfect absorber with that gap, a film's efficiency would be 7.8%. That is as uncertain as the absorption near the edge.", "The shift exceeds the gap that it corrects, so the strength of the absorption near the edge is uncertain. Where that absorption is strong, the index is uncertain too, even at long wavelengths. In a magnet one shift for all transitions is crude, and those within an ion's own shell, which colour many such crystals, are missing."]}, "run_times": {"this_property": ["HSE06 single point with band energies (18 atoms, 18 k-points, bands at 8 k-points, spin-polarised): 34 s on 32 vCPUs (AMD EPYC).", "r²SCAN+rVV10 single point with independent-particle optics (18 atoms, 72 k-points, 36-point k-mesh for the optics, 176 bands, k·p interpolation between the k-points, spin-polarised): 90 s on 16 vCPUs (Intel Xeon).", "r²SCAN+rVV10 single point with independent-particle optics (18 atoms, 72 k-points, 1 k-point for the optics, 39 empty bands, spin-polarised): 73 s on 16 vCPUs (Intel Xeon).", "Together these used 62 vCPU-minutes."]}}